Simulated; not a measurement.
{"formula": "Rb3NaCd2F9", "space_group": "P-3m1", "property": "electric field gradients and quadrupole couplings", "method": {"name": "r²SCAN", "program": "dft", "known_error": "In our tests on 74 crystals, none a known magnet or with a U, 83 quadrupole couplings lay typically 10% from the measured ones, but small ones can be far off, and in four salts with nearly degenerate d orbitals Fe's Mössbauer splittings were mostly 1.6 to 3 times too large."}, "notes": ["The gradients are for atoms at rest. Vzz is the tensor's principal value of largest size. A coupling is the size of eQVzz/h, for the isotope's tabulated quadrupole moment Q (Stone, IAEA, INDC(NDS)-0833, 2021). A site's number counts its element's sites in the structure's order.", "The gradients are those of the magnetic state, whose order, uneven filling of the orbitals or slight distortion can give a site a gradient or an asymmetry that the structure's symmetry forbids. Where it makes a site's atoms differ, the largest is given. An NQR line leaves out the hyperfine field of that order, which would split it.", "The remaining notes are on the crystal's structure and ground state.", "Without a U, r²SCAN can turn an insulating oxide or halide with moments into a metal.", "r²SCAN can give a metal moments that are too large, or that the real one lacks, and can choose the wrong order."], "caution": "Some of these results are doubtful; see the notes after them.", "structure": {"cell": {"a": 6.16, "c": 7.585}, "sites": [["Rb", "1a", 0, 0, 0], ["Rb", "2d", "1/3", "2/3", 0.3494], ["Na", "1b", 0, 0, 0.5], ["Cd", "2d", "1/3", "2/3", 0.8325], ["F", "3e", 0.5, 0, 0], ["F", "6i", 0.1682, 0.8318, 0.6745]], "relaxed_in": "r²SCAN", "starting_structure": "a calculated one from the Alexandria database"}, "values": {"sites": {"Rb1": {"Vzz_1e21_V_per_m2": -2.44, "asymmetry": 0.0, "isotope": "87Rb", "quadrupole_coupling_size_MHz": 7.88, "highest_NQR_line_MHz": 3.94}, "Rb2": {"Vzz_1e21_V_per_m2": 1.29, "asymmetry": 0.0, "isotope": "87Rb", "quadrupole_coupling_size_MHz": 4.16, "highest_NQR_line_MHz": 2.08}, "Na": {"Vzz_1e21_V_per_m2": -0.27, "asymmetry": 0.0, "Vzz_axis": "along c", "isotope": "23Na", "quadrupole_coupling_size_MHz": 0.671, "highest_NQR_line_MHz": 0.335}, "Cd": {"Vzz_1e21_V_per_m2": 0.98, "asymmetry": 0.0}, "F1": {"Vzz_1e21_V_per_m2": 13.3, "asymmetry": 0.0}, "F2": {"Vzz_1e21_V_per_m2": 9.33, "asymmetry": 0.0}}}, "ground_state": {"method": "r²SCAN", "program": "dft", "energy_above_hull_meV_per_atom": 0, "magnetic_order": "ferromagnetic", "kind_of_order_is_decided_in_this_method": false}, "notes_on_the_results": {"notes": ["At Rb1, Rb2, Cd, F1 and F2, a coarser mesh of k-points may change the gradient by up to a quarter, or by 0.04 × 10²¹ V/m² where it is small.", "The remaining notes are on the crystal's structure and ground state.", "The magnetic order is undecided, since a rougher run with opposed spins, which are slight within the atomic spheres, ended near or below parallel spins and wasn't followed up.", "The ground state's Fermi level lies about 0.2 eV below a gap of about 5.1 eV, with 1 hole between them for every 15 atoms."]}, "run_times": {"this_property": ["r²SCAN single point with electric field gradients, 2 runs (15 atoms, spin-polarised): 23 s (448 k-points) and 34 s (972 k-points) on 16 vCPUs (AMD EPYC)."]}}